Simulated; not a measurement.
{"formula": "Ba3ThSe7", "space_group": "Imm2", "property": "relaxed structure and ground state", "method": {"name": "SCAN", "program": "VASP 6.6.1", "in_general": "The crystal is relaxed with density functional theory in VASP, a plane-wave PAW code, using SCAN, a meta-GGA functional, with spin. DFT starts from a learned potential's guess (PET-MAD or PET-OMat) where that lies near the starting structure, and from the starting structure too where the guess goes far. A few collinear magnetic orders are tried wherever a moment survives, and the relaxation keeps the starting symmetry unless such an order lowers it. All this is at 0 K, for perfectly ordered crystals, without zero-point energy, spin–orbit coupling, a Hubbard U or long-range dispersion forces. VASP gives the energies, forces and stresses, and our own optimiser moves the atoms and the cell, with the stress corrected for the finite cutoff."}, "notes": ["Thorium has no stable isotope, so this crystal is radioactive."], "values": {"volume_Å3_per_atom": 31.94, "density_g_per_cm3": 5.66, "formation_energy_eV_per_atom": -1.876, "band_gap_eV": 1.22, "least_direct_gap_eV": 1.23, "magnetic_order": "none"}, "structure": {"cell": {"a": 5.841, "b": 12.555, "c": 9.581}, "sites": [["Ba", "2a", 0, 0, 0], ["Ba", "4d", 0, 0.2604, 0.2918], ["Th", "2b", 0, 0.5, 0.9077], ["Se", "2a", 0, 0, 0.3488], ["Se", "4c", 0.2958, 0, 0.6982], ["Se", "4d", 0, 0.2675, 0.9484], ["Se", "4d", 0, 0.4051, 0.6131]], "relaxed_in": "SCAN", "starting_structure": "a calculated one from the Materials Project", "before_relaxation": {"space_group": "Imm2", "cell": {"a": 5.867, "b": 12.618, "c": 9.625}, "sites": [["Ba", "2a", 0, 0, 0], ["Ba", "4d", 0, 0.2606, 0.2925], ["Th", "2b", 0, 0.5, 0.9085], ["Se", "2a", 0, 0, 0.35], ["Se", "4c", 0.2969, 0, 0.6985], ["Se", "4d", 0, 0.268, 0.9487], ["Se", "4d", 0, 0.4057, 0.614]]}}, "notes_on_the_results": {"notes": ["Relaxed Ba₃ThSe₇: space group Imm2, 11 atoms in the primitive cell, 31.94 Å³ per atom, 5.66 g/cm³", "Neighbours: Ba1 has 9 Se at 3.33 to 3.39 Å. Ba2 has 9 Se at 3.29 to 3.97 Å. Th has 8 Se at 2.95 to 3.06 Å. Se1 has 2 Th at 2.97 Å (158° apart) and 3 Ba (2 at 3.32 and 1 at 3.34 Å). Se2 has 1 Se at 2.39 Å, 1 Th at 3.03 Å and 3 Ba (2 at 3.36 and 1 at 3.37 Å). Se3 has 1 Th at 2.95 Å and 4 Ba (1 at 3.29, 2 at 3.30 and 1 at 3.39 Å). Se4 has 1 Se at 2.38 Å, 1 Th at 3.06 Å and 5 Ba (2 at 3.33, 1 at 3.57 and 2 at 3.97 Å).", "Formation energy: −1.876 eV per atom, from bcc Ba (space group Im-3m), fcc Th (space group Fm-3m) and trigonal Se (space group P3_121).", "Magnetism: no moments survive from a start with parallel spins.", "Band gap (SCAN): 1.22 eV, indirect, from a point near k = (0.52, 0, 0) to the zone-boundary point k = (0.5, 0.5, 0). At their nearest, the two edges' k-points lie 0.25 Å⁻¹ apart. The least direct gap is 1.23 eV, at a point near k = (0.5, 0, 0). Here k is in the reciprocal axes of the conventional cell."]}, "run_times": {"this_calculation": ["VASP, SCAN single point, 2 runs (11 atoms): 3.0 min (72 k-points) and 4.8 min (24 k-points, spin-polarised, light settings) on 4 vCPUs.", "The learned potential PET-OMat, finite-difference Hessian to precondition DFT's relaxation (11 atoms): 11 s on 4 vCPUs (Intel Xeon).", "VASP, SCAN relaxation (11 atoms, 24 k-points, 3 steps): 2.3 min on 16 vCPUs (AMD EPYC).", "VASP, SCAN single point with band energies (11 atoms, 32 k-points, bands at 79 k-points): 18 min on 4 vCPUs (AMD EPYC).", "Together these used 2.4 vCPU-hours."]}}